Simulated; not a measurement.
{"material": "amorphous Ge₃₆Sb₂₆Se₃₈", "nominal_atomic_percent": {"Ge": 36.0, "Sb": 26.0, "Se": 38.0}, "how_its_cells_were_made": "A learned potential (a NEP) cooled 6 melts of about 100 atoms (starting temperature 1200 K) at 0.7 K/ps, under 0.3 GPa, and another, PET-MAD, annealed them. VASP, in r²SCAN+rVV10 without spin, then relaxed each glass's atoms and volume at 0 K. The melts were cooled under a load, which was chosen to bring six trial glasses near their measured densities. So fast a quench leaves more disorder than a real glass has, and the composition may really crystallise or unmix.", "cell": "Number 1 of 6. One cell's values scatter about the glass's.", "atoms_in_the_cell": {"Ge": 36, "Sb": 26, "Se": 38}, "structure": {"method": "A learned potential's quench, last relaxed in r²SCAN+rVV10 by our DFT code.", "cubic_cell_side_angstrom": 14.141, "positions_angstrom": {"Ge": [[1.59, 9.72, 1.54], [0.34, 14.1, 9.99], [11.95, 8.81, 0.52], [12.54, 13.37, 8.59], [0.87, 0.09, 1.72], [8.64, 10.78, 6.24], [1.49, 11.09, 12.24], [0.81, 1.08, 13.59], [10.08, 6.69, 12.13], [2.19, 12.91, 4.93], [1.87, 12.21, 10.07], [9.93, 3.0, 8.14], [3.37, 3.32, 9.09], [9.74, 13.95, 11.52], [13.42, 12.42, 1.28], [0.15, 3.93, 6.57], [1.29, 2.28, 5.01], [13.92, 10.71, 2.93], [3.45, 5.03, 5.25], [2.28, 6.55, 3.71], [13.5, 6.13, 5.73], [7.96, 10.74, 2.54], [12.0, 9.38, 6.4], [5.81, 2.84, 8.66], [5.92, 12.36, 5.3], [10.25, 11.55, 3.02], [13.41, 13.93, 12.15], [0.25, 3.82, 11.61], [11.3, 10.3, 12.77], [10.38, 4.33, 11.26], [2.55, 6.75, 8.86], [7.61, 3.3, 4.57], [1.58, 2.09, 10.35], [9.82, 5.98, 5.05], [2.27, 4.79, 7.44], [13.34, 11.65, 13.03]], "Sb": [[10.85, 3.68, 1.86], [9.47, 12.09, 13.47], [11.08, 13.62, 1.53], [7.54, 1.35, 10.67], [12.66, 2.67, 8.41], [0.5, 8.11, 9.89], [2.84, 3.58, 1.47], [5.94, 3.89, 12.82], [4.68, 9.67, 10.29], [8.42, 0.5, 8.0], [5.92, 9.96, 14.12], [7.37, 11.16, 11.9], [3.77, 8.48, 2.55], [5.66, 13.47, 11.71], [4.44, 8.31, 7.73], [10.98, 8.74, 10.63], [4.38, 12.42, 9.34], [11.01, 1.38, 3.71], [7.91, 0.91, 0.87], [6.79, 4.96, 7.16], [11.69, 9.27, 3.17], [3.87, 5.35, 10.88], [1.19, 10.36, 8.21], [8.05, 8.89, 10.22], [3.76, 2.7, 4.05], [5.26, 5.15, 1.14]], "Se": [[4.0, 7.26, 0.28], [3.71, 11.27, 5.68], [8.26, 1.05, 3.53], [9.7, 8.95, 7.19], [1.01, 5.3, 2.18], [12.14, 0.58, 6.72], [9.33, 5.1, 9.14], [11.09, 6.62, 0.16], [2.94, 13.65, 2.78], [2.41, 8.9, 11.64], [12.71, 4.99, 10.38], [11.54, 1.26, 12.06], [12.79, 10.92, 8.45], [8.78, 4.96, 2.93], [7.03, 11.83, 7.6], [2.69, 11.49, 0.11], [10.14, 12.35, 5.29], [5.52, 1.85, 0.35], [10.4, 12.69, 9.55], [6.18, 1.27, 6.82], [2.81, 1.36, 12.3], [1.78, 5.42, 12.42], [0.21, 8.36, 0.13], [9.88, 3.49, 5.75], [7.67, 7.25, 12.23], [5.47, 6.26, 5.28], [8.02, 8.86, 1.12], [12.49, 7.2, 7.62], [6.11, 6.71, 8.95], [13.94, 1.72, 3.17], [1.89, 0.48, 6.55], [6.2, 12.06, 1.64], [0.01, 11.95, 4.95], [6.98, 10.01, 4.65], [9.18, 2.96, 0.01], [0.88, 7.88, 5.13], [13.72, 3.12, 13.82], [12.03, 5.85, 3.88]]}}, "density": {"method": "The volume that VASP's r²SCAN+rVV10 gave after the learned potential's quench.", "known_error": "It was about 4% under the measured density in 32 chalcogenide glasses and films.", "g_per_cm3": 5.16}, "thermal_conductivity": {"method": "Calculated by the harmonic theory of Allen and Feldman, in r²SCAN+rVV10 without spin, by our plane-wave PAW DFT code. That relaxed the cell's atoms again at its volume, to 0.003 eV/Å, and found its force constants by perturbation theory, at 300 eV and Γ. They were interpolated to 4×4×4 wavevectors. The long-ranged forces of the Born charges are left out in this cell, where the filled and empty levels at that k-point, which may be a defect's, lie within 0.5 eV, and the levels there are smeared by 0.05 eV. A mode's diffusivity sums its couplings to the others by the heat flux, and we gave that sum's delta function a Gaussian's standard deviation of 0.4 meV, which is four spacings of the lower half of the modes. The modes have Bose–Einstein statistics, and the structure is frozen at every temperature. Anharmonicity, the long free paths of sound waves, any electrons' heat and a film's interfaces are left out.", "known_error": "It usually reads low, and it failed its check on changes. For about 35 chalcogenide glasses and films at room temperature, it gave a median of about 0.75 of the measured value, and 0.6 to 1.15 for eight in ten. Most bulk selenides read about 0.7, as did Ge₂Sb₂Te₅, the best-measured film, while one laboratory's films and two Te-rich glasses mostly read high. It followed the changes among bulk Ge–Ga–Se glasses, but among like tellurides it did worse than assuming none. Other temperatures are unchecked, and many such glasses soften or crystallise below 600 K.", "at_300_k_w_per_m_k": 0.16, "along_x_y_and_z_at_300_k_w_per_m_k": [0.161, 0.162, 0.157], "by_temperature_w_per_m_k": {"100 K": 0.145, "150 K": 0.154, "200 K": 0.157, "250 K": 0.159, "300 K": 0.16, "400 K": 0.161, "500 K": 0.161, "600 K": 0.162}}, "run_times": ["r²SCAN+rVV10 relaxation, perturbation theory and Allen–Feldman sums in our DFT code (100 atoms): 1,022 s on 16 vCPUs (AMD EPYC)."]}